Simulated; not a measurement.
{"formula": "Nb2Mn21C6", "space_group": "Fm-3m", "property": "electric field gradients and quadrupole couplings", "method": {"name": "r²SCAN", "program": "dft", "known_error": "In our tests on 74 crystals, none a known magnet or with a U, 83 quadrupole couplings lay typically 10% from the measured ones, but small ones can be far off, and in four salts with nearly degenerate d orbitals Fe's Mössbauer splittings were mostly 1.6 to 3 times too large."}, "notes": ["The gradients are for atoms at rest. Vzz is the tensor's principal value of largest size. A coupling is the size of eQVzz/h, for the isotope's tabulated quadrupole moment Q (Stone, IAEA, INDC(NDS)-0833, 2021). A site's number counts its element's sites in the structure's order.", "The remaining notes are on the crystal's structure and ground state.", "A non-collinear magnetic order, of which none was calculated, may be lower.", "r²SCAN can give a metal moments that are too large, or that the real one lacks, and can choose the wrong order.", "r²SCAN's large moments on Mn made several metals' volumes over 5% too large in our tests."], "caution": "Some of these results are doubtful; see the notes after them.", "structure": {"cell": {"a": 10.806}, "sites": [["Nb", "8c", 0.25, 0.25, 0.25], ["Mn", "4a", 0, 0, 0], ["Mn", "32f", 0.3858, 0.3858, 0.3858], ["Mn", "48h", 0, 0.1702, 0.1702], ["C", "24e", 0.282, 0, 0]], "relaxed_in": "r²SCAN", "starting_structure": "a calculated one from the Alexandria database"}, "values": {"sites": {"Nb": {"Vzz_1e21_V_per_m2": 1.57, "asymmetry": 0.88, "isotope": "93Nb", "quadrupole_coupling_size_MHz": 12.1, "highest_NQR_line_MHz": 1.89}, "Mn1": {"Vzz_1e21_V_per_m2": 2.15, "asymmetry": 0.02, "Vzz_axis": "along ⟨110⟩ (towards a neighbouring Mn)", "isotope": "55Mn", "quadrupole_coupling_size_MHz": 17.1, "highest_NQR_line_MHz": 5.14}, "Mn2": {"Vzz_1e21_V_per_m2": 2.95, "asymmetry": 0.51, "isotope": "55Mn", "quadrupole_coupling_size_MHz": 23.6, "highest_NQR_line_MHz": 6.76}, "Mn3": {"Vzz_1e21_V_per_m2": 1.54, "asymmetry": 0.39, "isotope": "55Mn", "quadrupole_coupling_size_MHz": 12.3, "highest_NQR_line_MHz": 3.59}, "C": {"Vzz_1e21_V_per_m2": 0.53, "asymmetry": 0.14}}}, "ground_state": {"method": "r²SCAN", "program": "dft", "energy_above_hull_meV_per_atom": 148, "magnetic_order": "ferrimagnetic", "kind_of_order_is_decided_in_this_method": false}, "notes_on_the_results": {"notes": ["By Löwdin's projections, Mn1's d orbitals hold 5.72 electrons, and dxy + dx²−y² − (dxz + dyz)/2 − dz² is +0.15, with z along the axis of Vzz; Mn2's d orbitals hold 5.84 electrons, and dxy + dx²−y² − (dxz + dyz)/2 − dz² is −0.08, with z along the axis of Vzz; Mn3's d orbitals hold 5.72 electrons, and dxy + dx²−y² − (dxz + dyz)/2 − dz² is +0.05, with z along the axis of Vzz. These counts move charge from anions to cations, so they compare only between sites with like neighbours, and to about 0.03 electron. A positive imbalance makes Vzz more positive, but uneven p orbitals, which aren't counted, often outweigh it.", "The structure's symmetry would allow no gradient at Mn1, but the magnetic order, or a distortion too slight to be shown, breaks that symmetry.", "At Nb and C, a coarser mesh of k-points may change the gradient by up to a quarter, or by 0.04 × 10²¹ V/m² where it is small.", "The gradients are those of the magnetic state, whose order, uneven filling of the orbitals or slight distortion can give a site a gradient or an asymmetry that the structure's symmetry forbids. Where it makes a site's atoms differ, the largest is given. Vzz runs from +1.84 to +2.95 at Mn2, from −1.41 to +1.54 at Mn3 and from −0.35 to +0.53 at C. An NQR line leaves out the hyperfine field of that order, which would split it.", "Where the asymmetry is near 1, Vzz's sign and axis say little.", "The remaining notes are on the crystal's structure and ground state.", "The magnetic order is undecided, since the lowest states are too close to rank with confidence.", "In its magnetic order, a distortion strains the crystal by up to 0.9% and shifts atoms by up to 0.08 Å, which is averaged out in the structure that is given."]}, "run_times": {"this_property": ["r²SCAN single point with electric field gradients, 2 runs (29 atoms, spin-polarised): 4.7 min (192 k-points) and 6.0 min (300 k-points) on 16 vCPUs (Intel Xeon).", "r²SCAN single point (29 atoms, 432 k-points, spin-polarised): 9.5 min on 16 vCPUs (Intel Xeon).", "Together these used 5.4 vCPU-hours."]}}